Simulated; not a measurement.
{"formula": "Mg2ZnTeO6", "space_group": "R3", "property": "infrared spectrum", "method": {"name": "r²SCAN, from the harmonic vibrations at Γ and the Born charges", "program": "dft", "known_error": "In our tests of r²SCAN on 200 measured infrared and Raman lines of 41 crystals, half of the frequencies were within 1.6% and nine in ten within 7%, soft ones worst, but no intensity was compared with a measurement."}, "notes": ["By symmetry, the optical modes are 9A + 9E, seen in both Raman and infrared spectra.", "Only a few kinds of bond are examined in naming a mode's motion, so it may also stretch others.", "The lines are at their harmonic, transverse frequencies. Stability away from Γ wasn't calculated. Intensities are areas, averaged over directions and for a mole of the formula as it's written. A relative one has the largest as 100. Brackets give the direction of the field that is absorbed. Only the main shares of the kinetic energy are given.", "The values leave out spin–orbit coupling.", "The remaining notes are on the crystal's structure and ground state.", "The gap in r²SCAN is typically 20 to 30% too narrow, by our tests."], "caution": "Some of these results are doubtful; see the notes after them.", "structure": {"cell": {"a": 5.161, "c": 13.894}, "sites": [["Mg", "3a", 0, 0, 0], ["Mg", "3a", 0, 0, 0.49], ["Zn", "3a", 0, 0, 0.2162], ["Te", "3a", 0, 0, 0.6953], ["O", "9b", 0.001, 0.7099, 0.6043], ["O", "9b", 0.0299, 0.3351, 0.7639]], "relaxed_in": "r²SCAN", "starting_structure": "a calculated one from the Alexandria database"}, "values": {"infrared_active_lines": 18, "strongest_line_cm-1": 513, "its_intensity_km_per_mol": 1411, "total_intensity_km_per_mol": 6141, "highest_polar_longitudinal_frequency_cm-1": 749, "lines": [{"frequency_cm-1": 120, "symmetry": "A (∥ c)", "relative_intensity": 15, "raman_active": true, "kinetic_energy": "Zn 74%", "motion": "stretches Zn–O"}, {"frequency_cm-1": 191, "symmetry": "E (⊥ c)", "relative_intensity": 16, "raman_active": true, "kinetic_energy": "Zn 72%"}, {"frequency_cm-1": 248, "symmetry": "A (∥ c)", "relative_intensity": 5, "raman_active": true, "kinetic_energy": "Mg 66%, Te 19%"}, {"frequency_cm-1": 270, "symmetry": "E (⊥ c)", "relative_intensity": 1, "raman_active": true, "kinetic_energy": "O 63%, Mg 27%"}, {"frequency_cm-1": 298, "symmetry": "E (⊥ c)", "relative_intensity": 6, "raman_active": true, "kinetic_energy": "O 46%, Mg 45%"}, {"frequency_cm-1": 307, "symmetry": "A (∥ c)", "relative_intensity": 38, "raman_active": true, "kinetic_energy": "Mg 57%, O 42%"}, {"frequency_cm-1": 334, "symmetry": "E (⊥ c)", "relative_intensity": 16, "raman_active": true, "kinetic_energy": "O 67%, Mg 24%"}, {"frequency_cm-1": 393, "symmetry": "E (⊥ c)", "relative_intensity": 20, "raman_active": true, "kinetic_energy": "Mg 56%, O 30%"}, {"frequency_cm-1": 403, "symmetry": "A (∥ c)", "relative_intensity": 2, "raman_active": true, "kinetic_energy": "O 51%, Mg 35%"}, {"frequency_cm-1": 417, "symmetry": "A (∥ c)", "relative_intensity": 2, "raman_active": true, "kinetic_energy": "O 91%"}, {"frequency_cm-1": 442, "symmetry": "E (⊥ c)", "relative_intensity": 89, "raman_active": true, "kinetic_energy": "O 72%, Mg 22%"}, {"frequency_cm-1": 447, "symmetry": "A (∥ c)", "relative_intensity": 27, "raman_active": true, "kinetic_energy": "O 77%, Mg 17%"}, {"frequency_cm-1": 513, "symmetry": "E (⊥ c)", "relative_intensity": 100, "raman_active": true, "kinetic_energy": "O 85%"}, {"frequency_cm-1": 535, "symmetry": "A (∥ c)", "relative_intensity": 15, "raman_active": true, "kinetic_energy": "O 91%"}, {"frequency_cm-1": 580, "symmetry": "E (⊥ c)", "relative_intensity": 5, "raman_active": true, "kinetic_energy": "O 99%", "motion": "stretches Te–O"}, {"frequency_cm-1": 637, "symmetry": "A (∥ c)", "relative_intensity": 37, "raman_active": true, "kinetic_energy": "O 93%", "motion": "stretches Te–O"}, {"frequency_cm-1": 667, "symmetry": "E (⊥ c)", "relative_intensity": 40, "raman_active": true, "kinetic_energy": "O 94%", "motion": "stretches Te–O"}, {"frequency_cm-1": 706, "symmetry": "A (∥ c)", "relative_intensity": 0, "raman_active": true, "kinetic_energy": "O 100%", "motion": "stretches Te–O"}]}, "ground_state": {"method": "r²SCAN", "program": "dft", "energy_above_hull_meV_per_atom": 25, "magnetic_order": "none"}, "notes_on_the_results": {"notes": ["The second strongest line, at 442 cm⁻¹, is 89% as strong as the strongest, so a small error could make them change places.", "The Born charges, as means over directions and each element's atoms, are 2.07 for Mg, 2.51 for Zn, 4.84 for Te and −1.92 for O. A line's dipole needn't follow from the mean Born charges, since their principal values run from 1.61 to 2.34 for Mg and from −2.59 to −1.45 for O."]}, "run_times": {"this_property": ["r²SCAN DFPT Γ-point phonons, permittivity and Born charges with their ground state (10 atoms, 98 k-points, further k-points of its own for the field's response): 21 s on 16 vCPUs (AMD EPYC)."]}}